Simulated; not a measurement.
{"subject": "3C-SiC with Bi on 6.25% of the C sites (3.0×10²¹ cm⁻³)", "series": ["Dopants on 6.25% of the C sites of 3C-SiC (3.0×10²¹ cm⁻³)", "Bi on C in 3C-SiC"], "host": {"name": "3C-SiC", "space_group": "F-43m", "conventional_vectors_ang": {"a": [4.357, 0.0, 0.0], "b": [0.0, 0.0, 4.357], "c": [0.0, -4.357, 0.0]}, "about": "Its lattice was relaxed beforehand in our DFT code, with r²SCAN.", "conduction_edge_at": "X", "valence_edge_at": "Γ"}, "cell": {"about": "One neutral dopant in a periodic cell with the undoped lattice, so the dopants form an ordered array, all of them substitutional, with no pairs, clusters or compensating defects. It doesn't show whether so much can be dissolved, or how much of it would be active in a real sample. In particular, one neutral dopant can't form a negative DX centre by taking another's electron.", "formula": "Si16C15Bi", "nearest_dopants_apart_ang": 7.5, "vectors_ang": [[-4.357, 4.357, 4.357], [4.357, -4.357, 4.357], [4.357, 4.357, -4.357]]}, "structure": {"method": "r²SCAN in VASP 6.6.1 (our patched build), on a k-mesh of 4×4×4, shifted off Γ, with our own optimiser. PBEsol first relaxed 6 starts with no symmetry in a cell of 64 atoms: the dopant on its site, with its neighbours moved out or in, with a bond broken in either of two ways, and shaken. r²SCAN then relaxed the lowest few there, each with the symmetry that it nearly had, and the best once more with no symmetry and a bond stretched. The lowest, and up to three others that might be lower at this concentration, were then relaxed in this cell. A form with less symmetry is taken only if it's lower by about 0.03 eV. In r²SCAN, a dopant whose valence differs from the replaced atom's began with a moment, and unless one is given lost it, or was lower without it. A hybrid's own relaxation, which wasn't run, might trap a carrier that this leaves free. On a k-mesh of 6×6×6, shifted off Γ, the best form's forces were large, so it was relaxed again there.", "site": "C site, beside 4 Si", "point_group": "-43m", "keeps_the_site's_symmetry": true, "dopant's_move_ang": 0.0, "bonds_ang": ["Si 2.350", "Si 2.350", "Si 2.350", "Si 2.350"], "the_replaced_atom's_bonds_ang": ["Si 1.887", "Si 1.887", "Si 1.887", "Si 1.887"], "atoms_near_the_dopant_ang": ["Bi 0.000 0.000 0.000", "Si -1.357 1.357 1.357", "Si -1.357 -1.357 -1.357", "Si 1.357 1.357 -1.357", "Si 1.357 -1.357 1.357", "C -0.006 -2.241 2.241", "C -0.006 2.241 -2.241", "C -2.241 -0.006 2.241", "C 2.241 2.241 0.006", "C 2.241 0.006 2.241", "C -2.241 2.241 -0.006", "C 0.006 2.241 2.241", "C 0.006 -2.241 -2.241", "C 2.241 -0.006 -2.241", "C 2.241 -2.241 -0.006", "C -2.241 0.006 -2.241", "C -2.241 -2.241 0.006", "Si -1.060 -1.060 3.274", "Si 3.274 1.060 1.060", "Si -1.060 3.274 -1.060", "Si 1.060 -3.274 -1.060", "Si 1.060 3.274 1.060", "Si 1.060 1.060 3.274", "Si 1.060 -1.060 -3.274", "Si -1.060 -3.274 1.060", "Si 3.274 -1.060 -1.060", "Si -1.060 1.060 -3.274", "Si -3.274 1.060 -1.060", "Si -3.274 -1.060 1.060"]}, "lattice_strain": {"method": "r²SCAN in VASP 6.6.1 (our patched build): the doped cell's stress, less the undoped cell's and corrected for the plane waves' cutoff and the forces left on its atoms, over the host's stiffness. This is the strain that would free the cell, to first order, averaged over the dopant's orientations. It includes the free carriers' own effect. The bands below are at the undoped lattice, and the gap's further change is the undoped host's under this strain, in r²SCAN.", "known_error": "Against measured lattices, for 17 dopants in Si, Ge, diamond, GaAs, GaSb and two oxides, the median error in the strain over the dopants' density was 0.25 Å³, or 9%, with every sign right, which passed our check. In those oxides, Nb's in SrTiO₃ was 1% too large, and Sn's in In₂O₃ 37% too small. It has no layered host.", "mean_linear_strain_percent": 2.511, "linear_strain_over_the_dopants'_density_ang3": 8.31, "gap's_further_change_eV": 0.049}, "bands": {"method": "Each method is a self-consistent run in VASP 6.6.1 (our patched build) on the structure above, with a Gaussian smearing of 0.08 eV and no spin–orbit coupling. Our own script unfolds its orbitals by projecting them on the host's Bloch states. A doped cell's band edge is where most of the weight of the host's edge state has gone, so the dopant's own states may lie in the gap beyond it. Where the dopant splits degenerate states, an edge or valley is the mean of those that fold onto one k-point of the cell. Changes are from the same cell with no dopant, and an edge's own shift is against the mean potential at the cores of the host's atoms beyond the dopant's neighbours. A share on an atom is that of the weight within all the atoms' spheres. Carriers count as free where over half of their orbital (or 35%, if that gives a whole number of them) lies on the host's few states nearest the edge, or nearly all on its nearest dozen, and the edge itself holds some. Two filled orbitals that share one such state evenly count as one. The plane waves reach 430 eV, with the PAW files Bi_d_GW, C_GW and Si_GW. The undoped host's Fermi surface for that many carriers comes from fine k-meshes of its primitive cell, in the same method, at 0 K, and gives the rigid bands' values. The unfolded band's shift and slope at 2 pairs of k-points then give the values with the dopant, and those with the same carriers in a uniform background in its place. Those points lie away from the array's Bragg planes, on HSE06's surface for the nearest of 0.5, 1, 2 or 3 carriers in the cell. An ordered array also slows an orbital just by mixing in the host's states that it folds nearby, as a random alloy wouldn't. So the slope is divided by that which the same mixture of up to 14 of the nearest would have in the rigid bands. The Fermi level and the edges keep the array's repulsion between those states, except among nearly level ones, whose mean is taken. The optical mass is ne²/ε₀ωp², with ωp unscreened, so a measured plasma edge lies lower by about √ε∞. It has no enhancement by phonons. None of these functionals has the carriers' dynamical screening, which narrows a real doped crystal's gap, and only the hybrid has part of their exchange. The array folds host states near the conduction edge onto each other, and the dopant's self-consistent potential mixes them. The scattering potential is the root-mean-square matrix element between those that first become nearly level, about 0.00 eV from the edge and 1.44 Å⁻¹ apart, times the cell's volume. Where a second band is nearly level at the same wavevector, the mean includes the element with it too, which may be zero by symmetry. In the Born approximation the rate of scattering between them goes as its square. It isn't a mobility, and says nothing of scattering between other states. It's left out where the dopant mixes them strongly with further levels. Levels are from the doped cell's valence edge, and their ranges are over the k-points that were run. The dopant's own are the states with over a quarter of their weight on it, within the energies that were looked at. For these levels, an edge that isn't well defined is taken as the undoped cell's, aligned by the potential at the cores, or, in a cell with no free carriers or partly filled band, as its lowest empty level, if that is higher.", "known_error": "The masses missed our check against measured plasma energies: for 10 pairs of host and dopant, HSE06's median error was 32%, and the meta-GGAs' 19 to 34%. In HSE06, Mo in In₂O₃ got no mass, and counts as a miss. P in Ge was within 1%, Sn in In₂O₃ about 10% too light, C in GaAs 45% too heavy, and Nb in SrTiO₃ 65% too light. Two labs' masses for Al in ZnO themselves differ by a factor of 1.8. The rise of the absorption edge, or of the Fermi level over the valence edge, missed our check: for 10 donors in oxides and GaN, HSE06's was always above the measured one, by a median of 0.24 eV, or 82%, and the meta-GGAs' by 0.23 to 0.29 eV. It had the right order in 39 of the 41 pairs of one lab's samples that differ by over 0.05 eV. The gap's narrowing by carriers missed our check: for Si in β-Ga₂O₃ and Zn in GaAs, HSE06 gave only about 12% of that inferred from measurements, and the meta-GGAs about 5%. Which of a dopant's carriers are bound, and its own levels, weren't checked against measurements, and one dopant in a cell can't be a mixture of charge states. Mo on 6.25% of In₂O₃'s In sites has no free electrons here in HSE06, though measured Mo-doped films have 2 to 5×10²⁰ cm⁻³. In our tests on F in ZnO and Al in Si, a cutoff of 620 eV with finer grids moved the meta-GGAs' change of gap, Fermi level and mass by at most 1%. For Al in 54 atoms of Si, a finer k-mesh moved HSE06's by 3%, 1% and under 1%. The array's shape matters. For 147 dopants in two shapes of cell, scaled to one concentration, r²SCAN's change of gap differed by a median of 0.012 eV (28% of it), and for one in ten by over 0.04 eV, or more than its own size. Between two shapes of cell, for 120 donors and acceptors in r²SCAN, the dopant's effect on the Fermi level differed by a median of 0.006 eV (2% of its depth), and for one in ten by over 0.04 eV (9%). Its effect on the mass differed by under 4% of the mass for nine in ten.", "HSE06, a screened hybrid": {"k_mesh": "3×3×3, through Γ", "spin": "It was run without spin.", "outcome": "The dopant mixes so strongly with the host's conduction band that its electrons are neither clearly free nor clearly bound, so they are given no number, Fermi level or mass.", "undoped_gap_eV": 2.223, "conduction_edge": {"note": "It isn't well defined, since the dopant spreads its weight over levels that lie well apart.", "split_between": [{"shift_eV": -1.443, "weight_percent": 30}, {"shift_eV": 0.197, "weight_percent": 64}]}, "valence_edge": {"note": "It isn't well defined, since the dopant spreads its weight over levels that lie well apart.", "split_between": [{"shift_eV": -0.744, "weight_percent": 49}, {"shift_eV": 0.901, "weight_percent": 44}]}, "conduction_band_at_the_level_that_one_electron_for_each_dopant_would_reach": {"slope_over_the_undoped_band's": 1.1, "at_each_pair_of_k_points": [1.08, 1.11], "with_only_the_seven_nearest_put_down_to_the_array": 1.09, "with_the_array's_own_slowing": 1.16, "weight_kept_percent": 64, "on_the_dopant_percent": 9.7, "mostly_in_its_shell": "p", "on_the_replaced_atom_when_undoped_percent": 1.5}, "impurity_bands_in_the_gap": [{"range_at_its_few_k_points_eV": [-0.09, 0.9], "on_the_dopant_percent": 33, "on_its_neighbours_percent": 17, "can_hold_electrons": 4}, {"range_at_its_few_k_points_eV": [0.26, 0.9], "on_the_dopant_percent": 29, "on_its_neighbours_percent": 15, "can_hold_electrons": 2}], "dopant's_own_levels": [{"shell": "p", "range_at_its_few_k_points_eV": [0.25, 0.39], "on_the_dopant_percent": 33}], "energies_looked_at_eV": [-1.4, 5.7], "notes": ["Its k-mesh is too coarse to give a wide band's mean level or filling, and may part one such band into several entries."]}, "r²SCAN, a meta-GGA": {"k_mesh": "6×6×6, shifted off Γ", "spin": "It was run without spin.", "outcome": "Each dopant gives 1 free electron to the host's conduction band, or 3.0×10²¹ cm⁻³.", "undoped_gap_eV": 1.72, "conduction_edge": {"shift_eV": -0.255, "weight_kept_percent": 93, "on_the_dopant_percent": 5.9, "split_between": [{"shift_eV": -1.286, "weight_percent": 30}, {"shift_eV": 0.229, "weight_percent": 63}]}, "valence_edge": {"note": "It isn't well defined, since the dopant spreads its weight over levels that lie well apart.", "split_between": [{"shift_eV": -0.732, "weight_percent": 48}, {"shift_eV": 0.847, "weight_percent": 46}]}, "free_electrons": {"with_the_dopant": {"optical_mass_in_electron_masses": 0.392, "unscreened_plasma_energy_eV": 3.26}, "undoped_in_a_uniform_background": {"gap_change_eV": -0.027, "fermi_level_above_the_conduction_edge_eV": 0.963, "optical_mass_in_electron_masses": 0.411, "unscreened_plasma_energy_eV": 3.18}, "undoped_with_rigid_bands": {"fermi_level_above_the_conduction_edge_eV": 0.96, "optical_mass_in_electron_masses": 0.412, "unscreened_plasma_energy_eV": 3.18, "states_at_the_fermi_level_per_eV_cm3": 5.6e+21}, "rigid_bands'_change_with_spin_orbit_coupling": {"fermi_level's_depth_eV": 0.0, "optical_mass_percent": 0}}, "band_at_the_fermi_surface": {"slope_over_the_undoped_band's": 1.05, "at_each_pair_of_k_points": [1.03, 1.07], "with_only_the_seven_nearest_put_down_to_the_array": 1.05, "with_the_array's_own_slowing": 1.11, "weight_kept_percent": 64, "on_the_dopant_percent": 9.5, "mostly_in_its_shell": "p", "on_the_replaced_atom_when_undoped_percent": 1.5}, "scattering_potential_for_electrons_eV_ang3": 170.0, "impurity_bands_in_the_gap": [{"mean_eV": 0.42, "range_eV": [0.03, 0.85], "filled_percent": 100, "on_the_dopant_percent": 30, "on_its_neighbours_percent": 15, "can_hold_electrons": 4}], "dopant's_own_levels": [{"shell": "p", "lies": "in the gap", "mean_eV": 0.26, "range_eV": [-0.28, 0.83], "filled_percent": 100, "on_the_dopant_percent": 31}], "energies_looked_at_eV": [-1.4, 5.0], "notes": ["It's given no Fermi level with the dopant, since the sampled k-points put it 0.60 eV into the band, but the cell's own k-mesh 0.88 eV.", "The mass with the dopant is rough, and may change much with the cell, since the band keeps only 64% of its weight at the sampled k-points."]}, "TASK, a meta-GGA made for band gaps": {"k_mesh": "6×6×6, shifted off Γ", "spin": "It was run without spin.", "outcome": "Each dopant gives 1 free electron to the host's conduction band, or 3.0×10²¹ cm⁻³.", "undoped_gap_eV": 1.99, "conduction_edge": {"shift_eV": -0.311, "weight_kept_percent": 93, "on_the_dopant_percent": 5.9, "split_between": [{"shift_eV": -1.506, "weight_percent": 30}, {"shift_eV": 0.252, "weight_percent": 63}]}, "valence_edge": {"note": "It isn't well defined, since the dopant spreads its weight over levels that lie well apart.", "split_between": [{"shift_eV": -0.753, "weight_percent": 48}, {"shift_eV": 0.917, "weight_percent": 46}]}, "free_electrons": {"with_the_dopant": {"optical_mass_in_electron_masses": 0.366, "unscreened_plasma_energy_eV": 3.38}, "undoped_in_a_uniform_background": {"gap_change_eV": -0.087, "fermi_level_above_the_conduction_edge_eV": 1.04, "optical_mass_in_electron_masses": 0.381, "unscreened_plasma_energy_eV": 3.31}, "undoped_with_rigid_bands": {"fermi_level_above_the_conduction_edge_eV": 1.031, "optical_mass_in_electron_masses": 0.385, "unscreened_plasma_energy_eV": 3.29, "states_at_the_fermi_level_per_eV_cm3": 5.2e+21}}, "band_at_the_fermi_surface": {"slope_over_the_undoped_band's": 1.05, "at_each_pair_of_k_points": [1.03, 1.07], "with_only_the_seven_nearest_put_down_to_the_array": 1.05, "with_the_array's_own_slowing": 1.13, "weight_kept_percent": 61, "on_the_dopant_percent": 9.7, "mostly_in_its_shell": "p", "on_the_replaced_atom_when_undoped_percent": 1.6}, "scattering_potential_for_electrons_eV_ang3": 190.0, "impurity_bands_in_the_gap": [{"mean_eV": 0.48, "range_eV": [0.05, 0.92], "filled_percent": 100, "on_the_dopant_percent": 31, "on_its_neighbours_percent": 15, "can_hold_electrons": 4}], "dopant's_own_levels": [{"shell": "p", "lies": "in the gap", "mean_eV": 0.3, "range_eV": [-0.26, 0.9], "filled_percent": 100, "on_the_dopant_percent": 32}], "energies_looked_at_eV": [-1.4, 5.2], "notes": ["It's given no Fermi level with the dopant, since the sampled k-points put it 0.58 eV into the band, but the cell's own k-mesh 0.90 eV.", "The mass with the dopant is rough, and may change much with the cell, since the band keeps only 61% of its weight at the sampled k-points."]}, "LAK, a meta-GGA made for gaps and bonding": {"k_mesh": "6×6×6, shifted off Γ", "spin": "It was run without spin.", "outcome": "Each dopant gives 1 free electron to the host's conduction band, or 3.0×10²¹ cm⁻³.", "undoped_gap_eV": 2.134, "conduction_edge": {"shift_eV": -0.352, "weight_kept_percent": 93, "on_the_dopant_percent": 5.9, "split_between": [{"shift_eV": -1.563, "weight_percent": 30}, {"shift_eV": 0.215, "weight_percent": 63}]}, "valence_edge": {"note": "It isn't well defined, since the dopant spreads its weight over levels that lie well apart.", "split_between": [{"shift_eV": -0.721, "weight_percent": 49}, {"shift_eV": 0.921, "weight_percent": 44}]}, "free_electrons": {"with_the_dopant": {"optical_mass_in_electron_masses": 0.386, "unscreened_plasma_energy_eV": 3.29}, "undoped_in_a_uniform_background": {"gap_change_eV": -0.103, "fermi_level_above_the_conduction_edge_eV": 0.952, "optical_mass_in_electron_masses": 0.413, "unscreened_plasma_energy_eV": 3.18}, "undoped_with_rigid_bands": {"fermi_level_above_the_conduction_edge_eV": 0.94, "optical_mass_in_electron_masses": 0.418, "unscreened_plasma_energy_eV": 3.16, "states_at_the_fermi_level_per_eV_cm3": 5.6e+21}}, "band_at_the_fermi_surface": {"slope_over_the_undoped_band's": 1.08, "at_each_pair_of_k_points": [1.06, 1.1], "with_only_the_seven_nearest_put_down_to_the_array": 1.08, "with_the_array's_own_slowing": 1.17, "weight_kept_percent": 58, "on_the_dopant_percent": 10.0, "mostly_in_its_shell": "p", "on_the_replaced_atom_when_undoped_percent": 1.4}, "scattering_potential_for_electrons_eV_ang3": 190.0, "impurity_bands_in_the_gap": [{"mean_eV": 0.08, "range_eV": [-0.18, 0.65], "filled_percent": 100, "on_the_dopant_percent": 34, "on_its_neighbours_percent": 19, "can_hold_electrons": 2}, {"mean_eV": 0.51, "range_eV": [0.12, 0.92], "filled_percent": 100, "on_the_dopant_percent": 31, "on_its_neighbours_percent": 16, "can_hold_electrons": 4}], "dopant's_own_levels": [{"shell": "p", "lies": "in the gap", "mean_eV": 0.34, "range_eV": [-0.18, 0.83], "filled_percent": 100, "on_the_dopant_percent": 32}], "energies_looked_at_eV": [-1.4, 5.3], "notes": ["It's given no Fermi level with the dopant, since the sampled k-points put it 0.47 eV into the band, but the cell's own k-mesh 0.78 eV.", "The mass with the dopant is rough, and may change much with the cell, since the band keeps only 58% of its weight at the sampled k-points."]}, "agreement": "The methods that give one agree on the number of free carriers. Against the rigid bands', the optical mass changes by no more than 8% in r²SCAN, TASK and LAK."}, "run_times": ["PBEsol relaxation of a doped cell in VASP, 6 runs (64 atoms): 144 to 292 s each on 8 vCPUs (AMD EPYC, Intel Xeon).", "r²SCAN relaxation of a doped cell in VASP (64 atoms): 639 s on 16 vCPUs (AMD EPYC).", "r²SCAN relaxation of a doped cell in VASP (64 atoms): 1,786 s on 32 vCPUs (AMD EPYC).", "r²SCAN relaxation of a doped cell in VASP, 2 runs (32 atoms): 359 to 527 s each on 8 vCPUs (AMD EPYC, Intel Xeon).", "r²SCAN bands of the doped cell in VASP, 2 runs (32 atoms): 247 to 252 s each on 8 vCPUs (Intel Xeon).", "r²SCAN stress of the doped cell in VASP, 2 runs (32 atoms): 340 to 355 s each on 8 vCPUs (Intel Xeon).", "r²SCAN stress of the undoped cell in VASP (32 atoms): 257 s on 8 vCPUs (AMD EPYC).", "r²SCAN bands of the undoped cell in VASP (32 atoms): 164 s on 16 vCPUs (AMD EPYC).", "r²SCAN bands of the undoped cell with carriers in a uniform background in VASP (32 atoms): 321 s on 8 vCPUs (AMD EPYC).", "TASK bands of the doped cell in VASP (32 atoms): 228 s on 8 vCPUs (Intel Xeon).", "TASK bands of the undoped cell in VASP (32 atoms): 177 s on 16 vCPUs (AMD EPYC).", "TASK bands of the undoped cell with carriers in a uniform background in VASP (32 atoms): 172 s on 8 vCPUs (AMD EPYC).", "LAK bands of the doped cell in VASP (32 atoms): 279 s on 8 vCPUs (Intel Xeon).", "LAK bands of the undoped cell in VASP (32 atoms): 144 s on 16 vCPUs (AMD EPYC).", "LAK bands of the undoped cell with carriers in a uniform background in VASP (32 atoms): 347 s on 8 vCPUs (AMD EPYC).", "HSE06 bands of the doped cell in VASP (32 atoms): 686 s on 32 vCPUs (Intel Xeon).", "HSE06 bands of the undoped cell in VASP (32 atoms): 540 s on 32 vCPUs (Intel Xeon).", "HSE06 bands of the undoped cell with carriers in a uniform background in VASP (32 atoms): 483 s on 32 vCPUs (AMD EPYC)."]}